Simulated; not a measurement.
{"material": "HfO2 with Y on 12.5% of the cation sites and compensating vacancies on 3.12% of the O sites, stress-free", "wanted": "its permittivity, stiffness and piezoelectric constants", "series": ["Fluorite oxides with 4 Y on cation sites and 2 anion vacancies, in a cell of 32 formula units, stress-free: the host changes", "HfO2 with 4 X on cation sites and 2 anion vacancies, in a cell of 32 formula units, stress-free: the element X changes", "HfO2 with 2n Y on cation sites and n anion vacancies, in a cell of 32 formula units, stress-free: the number n changes", "HfO2 with 4 Y on cation sites and 2 anion vacancies, in a cell of 32 formula units, stress-free: the dopants' arrangement changes"], "method": "Plane-wave PAW DFT in our DFT code, at 0 K, in a neutral periodic cell of 32 formula units, Hf28Y4O62, with a smooth cutoff centred at 570 eV (510 in HSE06). Structures were searched with the learned potential PET-MAD, and relaxed on the forces of r²SCAN+rVV10. The cations are in one fixed quasi-random arrangement. Vacancies and guest anions are on the lowest sites that a search of each stress-free phase found. The search for the tetragonal phase leans against forms in which Hf and Zr lose their eighth bond, so such a form can lie lower. The cell's edges are relaxed and its angles held, but for the monoclinic one. Values in r²SCAN, PBEsol, LDA and HSE06 are each relaxed again in that functional, on its own lattice. Gaps are between the last filled and the first empty level on four k-points that include Γ, after a search for lower electronic states. Optical permittivities and Born charges are by perturbation theory, on k-points that our DFT code refines. The ions' harmonic response, the stiffness and the Berry phases are by finite differences on the k-point (¼, ¼, ¼), and in HSE06 on those four points.", "definitions": "Permittivities are relative and at fixed strain, stiffnesses are at fixed field, and piezoelectric constants are the proper ones. All are those of one domain, with no part from moving walls, hopping defects or a change of phase. Axes 1, 2 and 3 are x, y and z, which lie along or near each cell's a, b and c. In the polar phase a is the long axis, and c points along the polarisation as counted from the fluorite structure. The tetragonal phase has a cell like the fluorite's, and its fourfold axis is that of its largest shift, which is usually a. d33f is along c, with the plane across it clamped. A mean is a third of the trace. The effective polar frequency is that at which one vibration with all the Born charges' strength would give the ions' part of the permittivity. The shifts are means along axis 3, for a field or a strain along it, and linearity is tested only there. Coordinations are Hoppe's effective ones.", "known_errors": ["Mean errors of r²SCAN+rVV10 against measurements at room temperature, with marks that were set beforehand: monoclinic and polar fluorites' static permittivity, 17% on 4 values (mark 25%); bulk yttria-stabilised zirconia's static permittivity, 21% on 4 values (mark 20%) and 44% on 1 change with doping, which misses; doped tetragonal and cubic films' static permittivity, 41% on 6 values (mark 25%), which misses; yttria-stabilised zirconia's optical permittivity, 9% on 1 value (mark 10%).", "For HfO2 and its alloys alone, the sizes were off by these amounts: static permittivity −31 to +145% (8 values).", "For ZrO2 and its alloys alone, the sizes were off by these amounts: static permittivity −11 to +27% (6 values); optical permittivity +9% (1 value).", "Laboratories differ by up to about half on these permittivities. Stiffnesses, piezoelectric constants, strained films and uncompensated vacancies weren't checked against measurements.", "Against denser k-meshes, in one or two doped cells, the semilocal permittivities, stiffnesses and e33 moved by 0.2% at most, and the shears' e by under 2%, but the one k-point splits tetragonal HfO2's two equal principal values by up to 6%.", "In 16 polar cells VASP, along our DFT code's patterns of shifts, differed on average by 2.9% in the ions' part of ε33, 3.7% in e33 and 0.6% in C33.", "In 3 doped hafnias, the standard deviation between two or three quasi-random arrangements was 0 to 2% in the monoclinic phase's mean static permittivity, 1 to 5% in the polar one's, 18 to 39% in the tetragonal one's and 7 to 43% in e33.", "In 5 doped zirconias, the standard deviation between two or three quasi-random arrangements was 0 to 1% in the monoclinic phase's mean static permittivity, 1 to 10% in the polar one's, 2 to 7% in the tetragonal one's and 3 to 32% in e33."], "doubts": ["Some of these results are doubtful; see the notes after them."], "phases": {"polar orthorhombic (Pca2₁)": {"mean_static_permittivity": {"r²SCAN+rVV10": 22.0, "r²SCAN": 22.2, "PBEsol": 23.6, "LDA": 22.7, "HSE06": 21.8}, "static_permittivity_11_22_33": {"r²SCAN+rVV10": [19.1, 22.1, 24.8], "r²SCAN": [19.3, 22.8, 24.5], "PBEsol": [20.3, 23.9, 26.6], "LDA": [19.7, 23.0, 25.5], "HSE06": [18.7, 21.9, 24.6]}, "mean_optical_permittivity": {"r²SCAN+rVV10": 4.58, "r²SCAN": 4.56, "PBEsol": 4.97, "LDA": 4.99, "HSE06": 4.28}, "e33_C_per_m2": {"r²SCAN+rVV10": -0.71, "r²SCAN": -0.67, "PBEsol": -0.61, "LDA": -0.77, "HSE06": -0.58}, "e31_C_per_m2": {"r²SCAN+rVV10": -0.09, "r²SCAN": -0.6, "PBEsol": 0.07, "LDA": 0.34, "HSE06": -0.45}, "e32_C_per_m2": {"r²SCAN+rVV10": -1.06, "r²SCAN": -1.04, "PBEsol": -0.98, "LDA": -0.96, "HSE06": -0.96}, "e15_C_per_m2": {"r²SCAN+rVV10": 0.24, "r²SCAN": 0.08, "PBEsol": 0.27, "LDA": 0.34, "HSE06": 0.11}, "e24_C_per_m2": {"r²SCAN+rVV10": 0.66, "r²SCAN": 0.63, "PBEsol": 0.7, "LDA": 0.8, "HSE06": 0.58}, "d33_pm_per_V": {"r²SCAN+rVV10": -1.1, "r²SCAN": -0.7, "PBEsol": -1.0, "LDA": -1.8, "HSE06": -0.6}, "d31_pm_per_V": {"r²SCAN+rVV10": 2.4, "r²SCAN": -0.1, "PBEsol": 3.2, "LDA": 3.6, "HSE06": 0.3}, "d32_pm_per_V": {"r²SCAN+rVV10": -3.3, "r²SCAN": -2.4, "PBEsol": -3.6, "LDA": -3.3, "HSE06": -2.4}, "d15_pm_per_V": {"r²SCAN+rVV10": 4.5, "r²SCAN": 1.5, "PBEsol": 5.6, "LDA": 5.7, "HSE06": 2.0}, "d24_pm_per_V": {"r²SCAN+rVV10": 8.3, "r²SCAN": 8.0, "PBEsol": 9.5, "LDA": 10.8, "HSE06": 7.3}, "d33f_pm_per_V": {"r²SCAN+rVV10": -1.59, "r²SCAN": -1.61, "PBEsol": -1.3, "LDA": -1.76, "HSE06": -1.3}, "C11_C22_C33_GPa": {"r²SCAN+rVV10": [347, 387, 391], "r²SCAN": [338, 383, 389], "PBEsol": [328, 371, 375], "LDA": [359, 395, 398], "HSE06": [328, 390, 393]}, "C23_C13_C12_GPa": {"r²SCAN+rVV10": [134, 116, 150], "r²SCAN": [131, 109, 141], "PBEsol": [130, 112, 143], "LDA": [141, 131, 160], "HSE06": [130, 102, 136]}, "C44_C55_C66_GPa": {"r²SCAN+rVV10": [80, 61, 106], "r²SCAN": [79, 62, 104], "PBEsol": [74, 55, 100], "LDA": [76, 65, 105], "HSE06": [80, 59, 103]}, "Hill_bulk_and_shear_moduli_GPa": {"r²SCAN+rVV10": [212, 93], "r²SCAN": [207, 94], "PBEsol": [203, 87], "LDA": [223, 93], "HSE06": [203, 93]}, "gap_eV": {"r²SCAN+rVV10": 4.27, "r²SCAN": 4.33, "PBEsol": 3.84, "LDA": 3.83, "HSE06": 5.45}, "lattice_constants_A": {"r²SCAN+rVV10": [5.244, 5.057, 5.108], "r²SCAN": [5.261, 5.069, 5.123], "PBEsol": [5.239, 5.055, 5.105], "LDA": [5.188, 5.016, 5.061], "HSE06": [5.257, 5.072, 5.122]}, "what_explains_them_in_r²SCAN+rVV10": {"volume_per_cation_site_A3": 33.86, "density_g_per_cm3": 9.723, "by_element": {"Y": {"coordination": 6.8, "bond_A": 2.285, "bader_charge_e": 2.25, "mean_born_charge_e": 3.94, "shift_against_O_pm_per_MV_per_cm": 0.98, "shift_against_O_pm_per_percent_of_strain": -1.12}, "Hf": {"coordination": 6.5, "bond_A": 2.124, "bader_charge_e": 2.72, "mean_born_charge_e": 5.13, "shift_against_O_pm_per_MV_per_cm": 0.9, "shift_against_O_pm_per_percent_of_strain": -0.58}, "O": {"coordination": 3.4, "bond_A": 2.137, "bader_charge_e": -1.37, "mean_born_charge_e": -2.57}}, "largest_shear_stress_that_the_held_shape_leaves_GPa": 0.9, "anions'_mean_polar_shift_A": 0.241, "vacancies'_and_guest_anions'_sites": [{"what": "anion vacancy", "bonded_sites": ["Hf", "Hf", "Y"], "nearest_dopant_A": 2.0, "nearest_vacancy_A": 5.8}, {"what": "anion vacancy", "bonded_sites": ["Hf", "Hf", "Hf"], "nearest_dopant_A": 3.4, "nearest_vacancy_A": 5.8}], "effective_polar_frequency_per_cm": 291, "ions'_part_of_the_permittivity_33": {"linear": 20.3, "between fields of ±1 MV/cm": 20.3}, "with_the_ions_clamped": {"e33_C_per_m2": 0.49, "C33_GPa": 434}, "ions'_part_of_e33_C_per_m2": {"linear": -1.21, "between strains of ±0.5%": -1.21}}}, "tetragonal (P4₂/nmc)": {"mean_static_permittivity": {"r²SCAN+rVV10": 33.6, "r²SCAN": 34.0, "PBEsol": 30.1, "LDA": 31.5, "HSE06": 28.2}, "static_permittivity's_principal_values": {"r²SCAN+rVV10": [28.4, 31.9, 40.6], "r²SCAN": [30.6, 33.1, 38.3], "PBEsol": [27.9, 30.4, 31.9], "LDA": [29.1, 31.0, 34.5], "HSE06": [25.7, 28.8, 30.2]}, "mean_optical_permittivity": {"r²SCAN+rVV10": 4.63, "r²SCAN": 4.61, "PBEsol": 5.02, "LDA": 5.05, "HSE06": 4.33}, "gap_eV": {"r²SCAN+rVV10": 4.86, "r²SCAN": 4.85, "PBEsol": 4.33, "LDA": 4.29, "HSE06": 6.05}, "lattice_constants_A": {"r²SCAN+rVV10": [5.102, 5.105, 5.125], "r²SCAN": [5.116, 5.118, 5.141], "PBEsol": [5.1, 5.097, 5.124], "LDA": [5.053, 5.055, 5.07], "HSE06": [5.114, 5.112, 5.14]}, "share_of_Hf_and_Zr_with_eight_bonds_of_those_that_vacancies_allow": {"r²SCAN+rVV10": 0.67, "r²SCAN": 0.62, "PBEsol": 0.57, "LDA": 0.71, "HSE06": 0.52}, "no_value": {"r²SCAN+rVV10": "It's unstable against some strain, so nothing that rests on its stiffness is given."}, "what_explains_them_in_r²SCAN+rVV10": {"volume_per_cation_site_A3": 33.37, "density_g_per_cm3": 9.868, "by_element": {"Y": {"coordination": 7.8, "bond_A": 2.332, "bader_charge_e": 2.26, "mean_born_charge_e": 3.95, "shift_against_O_pm_per_MV_per_cm": 1.18}, "Hf": {"coordination": 6.7, "bond_A": 2.135, "bader_charge_e": 2.73, "mean_born_charge_e": 5.19, "shift_against_O_pm_per_MV_per_cm": 1.09}, "O": {"coordination": 3.5, "bond_A": 2.154, "bader_charge_e": -1.38, "mean_born_charge_e": -2.6}}, "largest_shear_stress_that_the_held_shape_leaves_GPa": 0.5, "anions'_mean_tetragonal_shift_along_a_b_c_A": [0.08, 0.11, 0.15], "vacancies'_and_guest_anions'_sites": [{"what": "anion vacancy", "bonded_sites": ["Hf", "Hf", "Hf", "Hf"], "nearest_dopant_A": 4.2, "nearest_vacancy_A": 6.3}, {"what": "anion vacancy", "bonded_sites": ["Hf", "Hf", "Hf", "Hf"], "nearest_dopant_A": 4.2, "nearest_vacancy_A": 6.3}], "effective_polar_frequency_per_cm": 227, "ions'_part_of_the_permittivity_33": {"linear": 24.6, "between fields of ±1 MV/cm": 27.4}}}, "monoclinic (P2₁/c)": {"mean_static_permittivity": {"r²SCAN+rVV10": 17.1, "r²SCAN": 17.5, "PBEsol": 18.0, "LDA": 17.2, "HSE06": 16.8}, "static_permittivity's_principal_values": {"r²SCAN+rVV10": [14.8, 17.5, 18.9], "r²SCAN": [15.1, 17.8, 19.4], "PBEsol": [15.5, 18.3, 20.0], "LDA": [14.8, 17.5, 19.2], "HSE06": [14.8, 17.1, 18.5]}, "mean_optical_permittivity": {"r²SCAN+rVV10": 4.45, "r²SCAN": 4.42, "PBEsol": 4.81, "LDA": 4.83, "HSE06": 4.15}, "Hill_bulk_and_shear_moduli_GPa": {"r²SCAN+rVV10": [192, 93]}, "gap_eV": {"r²SCAN+rVV10": 4.18, "r²SCAN": 4.23, "PBEsol": 3.69, "LDA": 3.65, "HSE06": 5.31}, "lattice_constants_A": {"r²SCAN+rVV10": [5.297, 5.142, 5.198], "r²SCAN": [5.322, 5.162, 5.202], "PBEsol": [5.3, 5.146, 5.193], "LDA": [5.249, 5.1, 5.154], "HSE06": [5.326, 5.172, 5.198]}, "what_explains_them_in_r²SCAN+rVV10": {"angles_deg": [90.0, 90.0, 99.0], "volume_per_cation_site_A3": 34.96, "density_g_per_cm3": 9.418, "by_element": {"Y": {"coordination": 6.6, "bond_A": 2.272, "bader_charge_e": 2.24, "mean_born_charge_e": 3.91, "shift_against_O_pm_per_MV_per_cm": 0.51}, "Hf": {"coordination": 6.5, "bond_A": 2.12, "bader_charge_e": 2.71, "mean_born_charge_e": 5.06, "shift_against_O_pm_per_MV_per_cm": 0.51}, "O": {"coordination": 3.4, "bond_A": 2.133, "bader_charge_e": -1.37, "mean_born_charge_e": -2.54}}, "largest_shear_stress_that_the_held_shape_leaves_GPa": 0.5, "vacancies'_and_guest_anions'_sites": [{"what": "anion vacancy", "bonded_sites": ["Hf", "Hf", "Y"], "nearest_dopant_A": 2.1, "nearest_vacancy_A": 5.5}, {"what": "anion vacancy", "bonded_sites": ["Hf", "Hf", "Hf"], "nearest_dopant_A": 3.6, "nearest_vacancy_A": 5.5}], "effective_polar_frequency_per_cm": 336, "ions'_part_of_the_permittivity_33": {"linear": 13.0, "between fields of ±1 MV/cm": 13.0}}}}, "changes": {"from": "HfO2, stress-free", "the polar phase's mean static permittivity": {"r²SCAN+rVV10": 1.1, "r²SCAN": 0.6, "PBEsol": 1.3, "LDA": 1.6, "HSE06": 1.0, "methods_agree_on_the_sign": "yes"}, "the polar phase's e33, in C/m²": {"r²SCAN+rVV10": 0.69, "r²SCAN": 0.6, "PBEsol": 0.73, "LDA": 0.7, "HSE06": 0.72, "methods_agree_on_the_sign": "yes"}, "the polar phase's d33 with its plane clamped, in pm/V": {"r²SCAN+rVV10": 1.83, "r²SCAN": 1.49, "PBEsol": 2.12, "LDA": 1.88, "HSE06": 1.81, "methods_agree_on_the_sign": "yes"}, "the tetragonal phase's mean static permittivity": {"r²SCAN+rVV10": -46.0, "r²SCAN": -88.1, "PBEsol": -55.3, "LDA": -24.7, "HSE06": -53.1, "methods_agree_on_the_sign": "yes"}, "the monoclinic phase's mean static permittivity": {"r²SCAN+rVV10": -0.2, "r²SCAN": -0.1, "PBEsol": -0.2, "LDA": -0.3, "HSE06": -0.2, "methods_agree_on_the_sign": "too close to tell"}}, "r²SCAN+rVV10_structure_of_the_polar_phase": {"cell_A": [[10.488, 0.0, 0.0], [0.0, 10.114, 0.0], [0.0, 0.0, 10.216]], "fractional_positions": {"Y": "0.9855 0.9966 0.0000; 0.7626 0.4825 0.7305; 0.4977 0.4881 0.4999; 0.5139 0.2551 0.2485", "Hf": "0.9834 0.9903 0.5061; 0.0153 0.7567 0.7544; 0.0185 0.7579 0.2490; 0.9800 0.4931 0.9970; 0.9918 0.4945 0.4941; 0.0173 0.2588 0.7513; 0.0203 0.2615 0.2501; 0.7647 0.9896 0.7501; 0.7645 0.9923 0.2599; 0.7405 0.7707 0.0183; 0.7353 0.7568 0.5007; 0.7683 0.4914 0.2486; 0.7347 0.2602 0.9993; 0.7592 0.2537 0.4839; 0.4811 0.9926 0.9990; 0.4764 0.9771 0.4826; 0.4965 0.7655 0.7451; 0.5122 0.7525 0.2427; 0.4826 0.4936 0.0072; 0.5090 0.2621 0.7682; 0.2609 0.9956 0.7500; 0.2612 0.9917 0.2478; 0.2321 0.7574 0.9990; 0.2288 0.7551 0.5030; 0.2691 0.4919 0.7511; 0.2670 0.4903 0.2532; 0.2312 0.2648 0.0062; 0.2384 0.2602 0.5036", "O": "0.8575 0.8510 0.8769; 0.8799 0.8490 0.6283; 0.8656 0.8587 0.3816; 0.8760 0.8545 0.1378; 0.9211 0.5970 0.8227; 0.8238 0.5854 0.5447; 0.9368 0.5906 0.3117; 0.8137 0.5942 0.0659; 0.8708 0.3466 0.8737; 0.8963 0.3536 0.6154; 0.8784 0.3595 0.3678; 0.8844 0.3609 0.1229; 0.9285 0.0905 0.8093; 0.8153 0.0860 0.5779; 0.9218 0.1035 0.3388; 0.8109 0.1043 0.0959; 0.6143 0.8621 0.8738; 0.6220 0.9065 0.6205; 0.6115 0.8741 0.3742; 0.6315 0.9038 0.1277; 0.6066 0.6443 0.6295; 0.6790 0.6526 0.3277; 0.5730 0.6621 0.0687; 0.6118 0.3987 0.8737; 0.6326 0.3260 0.6187; 0.6412 0.3870 0.3720; 0.6361 0.3988 0.1190; 0.6765 0.1492 0.8248; 0.6602 0.1263 0.3666; 0.5653 0.1611 0.0544; 0.3588 0.8612 0.8729; 0.3765 0.8577 0.6202; 0.3625 0.8478 0.3751; 0.3842 0.8566 0.1226; 0.4378 0.5977 0.8327; 0.3271 0.6037 0.5859; 0.4326 0.5893 0.3127; 0.3182 0.5964 0.0752; 0.3666 0.3601 0.8808; 0.3843 0.3521 0.6364; 0.3636 0.3569 0.3806; 0.3746 0.3618 0.1242; 0.4328 0.0860 0.8194; 0.3406 0.0998 0.5741; 0.4246 0.0753 0.3198; 0.3179 0.0922 0.0714; 0.1184 0.8897 0.8690; 0.1325 0.8957 0.6234; 0.1123 0.8958 0.3754; 0.1377 0.8864 0.1275; 0.1802 0.6547 0.8233; 0.0680 0.6589 0.5766; 0.1803 0.6561 0.3292; 0.0636 0.6622 0.0682; 0.1169 0.3955 0.8759; 0.1398 0.3968 0.6252; 0.1214 0.3923 0.3754; 0.1305 0.4038 0.1268; 0.1820 0.1592 0.8280; 0.0765 0.1543 0.5766; 0.1811 0.1570 0.3262; 0.0742 0.1686 0.0821"}}, "notes_on_the_results": {"doubts": ["In every method the tetragonal cell has distorted with the cell's own period, and only 52 to 71% of the Hf and Zr that could have eight bonds keep them. That can halve its permittivity.", "In r²SCAN+rVV10 the tetragonal cell would deform if it were wholly free, so its permittivity is only that of a held cell. The other methods weren't tested for that."]}, "run_times": ["one phase's search with PET-MAD, and its r²SCAN+rVV10 relaxations in our DFT code, 3 runs (94 atoms): 1,066 to 1,619 s each on 4 vCPUs (AMD EPYC).", "one phase's search with PET-MAD, and its r²SCAN+rVV10 relaxations in our DFT code, 3 runs (94 atoms): 1,930 to 3,077 s each on 8 vCPUs (AMD EPYC).", "r²SCAN+rVV10 relaxations and responses to fields and strains, for 3 phases, in our DFT code (94 atoms): 3,292 s on 16 vCPUs (AMD EPYC).", "the phases relaxed again in r²SCAN, in our DFT code, with steps from PET-MAD (94 atoms): 108 s on 8 vCPUs (AMD EPYC).", "r²SCAN relaxations and responses to fields and strains, for 3 phases, in our DFT code (94 atoms): 2,035 s on 16 vCPUs (AMD EPYC).", "the phases relaxed again in PBEsol, in our DFT code, with steps from PET-MAD (94 atoms): 110 s on 8 vCPUs (AMD EPYC).", "PBEsol relaxations and responses to fields and strains, for 3 phases, in our DFT code (94 atoms): 1,480 s on 16 vCPUs (AMD EPYC).", "the phases relaxed again in LDA, in our DFT code, with steps from PET-MAD (94 atoms): 124 s on 8 vCPUs (AMD EPYC).", "LDA relaxations and responses to fields and strains, for 3 phases, in our DFT code (94 atoms): 1,157 s on 16 vCPUs (AMD EPYC).", "HSE06 relaxations and responses to fields and strains, for 3 phases, in our DFT code (94 atoms): 456 s on one H200."]}